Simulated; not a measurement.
{"material": "monolayer GaTe on Sb(01-12)", "family": "contacts to monolayer semiconductors", "design": {"channel": "GaTe", "contact": "Sb", "face": "(01-12)"}, "system": "monolayer GaTe on Sb(01-12)", "channel": "GaTe", "contact": "Sb", "contact_structure": "arsenic type", "contact_face": "(01-12)", "method": "One unstrained sheet on a slab of the contact, relaxed in r²SCAN+rVV10 by our DFT code, with 0.1 eV of Gaussian smearing, from a structure that the learned potential PET-MAD had chosen and relaxed. The free sheet's HSE06 band edges, with spin–orbit shifts from r²SCAN in VASP, are placed by the electrostatic potential at the sheet's innermost atoms. The values are the cells' weighted mean.", "check_against_measurements": {"summary": "Against published spectra of 18 monolayers on clean conductors (such as those of Bruix et al.), hole barriers were 0.20 eV off (root mean square, and 0.64 at worst), and the change from one channel to another 0.13 eV off, while three monolayer transistors' electron barriers (Xing et al. and Liu et al.) were 0.16 to 0.63 eV under the calculated ones. The change from one contact to another is much less sure: in those spectra it was 0.23 eV off, no better than predicting no change (0.20), and in devices, mostly of thicker flakes that were calculated as one sheet, it was 0.34 eV off against 0.42, a gain that rests on one laboratory's series, with only 5 of 14 large calculated changes measured at half their size or more. One more measured contact gave no result, as its relaxation didn't settle. A later comparison, with one spectrum each of MoSSe, WSSe, PtTe₂, phosphorene, arsenene and PbI₂ (such as that of Sakano et al.), was worse: their hole barriers were 0.38 eV off (0.73 for phosphorene), and a change of channel 0.41 eV, against 0.73 for predicting none. Beyond those, only the dichalcogenides of Mo and W, PtSe₂, InSe and GaSe were compared. The other properties, the metallic compounds and most of the other contacts weren't.", "properties": {"electron barrier": {"bar": "missed, with an error of 0.23 eV in a change of contact in spectra, against 0.20 for predicting no change, though it met the bar in devices and, over all the spectra, for a change of channel", "least_change_taken_as_resolved": "0.45 eV"}, "hole barrier": {"bar": "missed, with an error of 0.23 eV in a change of contact in spectra, against 0.20 for predicting no change, though it met the bar in devices and, over all the spectra, for a change of channel", "least_change_taken_as_resolved": "0.45 eV"}}, "failed": {"a barrier's change between two contacts, against spectra": "an error in a change of 0.23 eV, against a bar of 0.40 and 0.20 for predicting no change, though it beat that against devices"}}, "limits": "This is an ideal, clean and static contact to an undoped sheet, unlike a metal that is evaporated straight onto one. The free sheet's edges are moved rigidly, which leaves out the contact's screening of the gap and the mixing of their states. Barriers read from transistors can be far lower. Only pure Fe, Co and Ni have spin, and no charge density wave is looked for, though a contact's free top layer can relax into one. The sheet can shift one thin slab's work function by up to about 0.3 eV.", "definitions": "The electron barrier is the sheet's conduction edge less the Fermi level, and the hole barrier the Fermi level less its valence edge. The spacing is between the two facing planes of atoms. The work of separation parts the two without letting either relax.", "free_sheet": {"structure": "GaSe type", "lattice_A": [4.064, 4.064], "ionisation_energy_eV": 5.626, "electron_affinity_eV": 3.504}, "values": {"electron_barrier_eV": 0.726, "hole_barrier_eV": 1.397, "work_function_of_slab_underside_eV": 4.295, "vacuum_level_change_on_adding_sheet_eV": -0.062, "rigid_work_of_separation_J_per_m2": 0.28, "spacing_between_outer_planes_A": 3.591}, "cells": [{"contact_thickness": "8 planes", "contact_strains": [0.0409, 0.0192], "area_A2": 228.84, "weight": 0.5, "values": {"electron_barrier_eV": 0.678, "hole_barrier_eV": 1.444, "work_function_of_slab_underside_eV": 4.215, "vacuum_level_change_on_adding_sheet_eV": -0.027, "rigid_work_of_separation_J_per_m2": 0.286, "spacing_between_outer_planes_A": 3.523}, "largest_force_eV_per_A": 0.021, "structure_from_learned_potential": {"cell_A": [[-4.064, 14.078, 0.0], [-16.255, 0.0, 0.0], [0.0, 0.0, 31.763]], "symbols": ["Ga", "Ga", "Te", "Te", "Ga", "Ga", "Te", "Te", "Ga", "Ga", "Te", "Te", "Ga", "Ga", "Te", "Te", "Ga", "Ga", "Te", "Te", "Ga", "Ga", "Te", "Te", "Ga", "Ga", "Te", "Te", "Ga", "Ga", "Te", "Te", "Ga", "Ga", "Te", "Te", "Ga", "Ga", "Te", "Te", "Ga", "Ga", "Te", "Te", "Ga", "Ga", "Te", "Te", "Ga", "Ga", "Te", "Te", "Ga", "Ga", "Te", "Te", "Ga", "Ga", "Te", "Te", "Ga", "Ga", "Te", "Te", "Sb", "Sb", "Sb", "Sb", "Sb", "Sb", "Sb", "Sb", "Sb", "Sb", "Sb", "Sb", "Sb", "Sb", "Sb", "Sb", "Sb", "Sb", "Sb", "Sb", "Sb", "Sb", "Sb", "Sb", "Sb", "Sb", "Sb", "Sb", "Sb", "Sb", "Sb", "Sb", "Sb", "Sb", "Sb", "Sb", "Sb", "Sb", "Sb", "Sb", "Sb", "Sb", "Sb", "Sb", "Sb", "Sb", "Sb", "Sb", "Sb", "Sb", "Sb", "Sb", "Sb", "Sb", "Sb", "Sb", "Sb", "Sb", "Sb", "Sb", "Sb", "Sb", "Sb", "Sb", "Sb", "Sb", "Sb", "Sb", "Sb", "Sb", "Sb", "Sb", "Sb", "Sb", "Sb", "Sb", "Sb", "Sb", "Sb", "Sb", "Sb", "Sb", "Sb", "Sb", "Sb", "Sb", "Sb", "Sb"], "positions_A": [[-18.029, 10.254, 23.478], [-18.028, 10.249, 21.052], [-18.032, 12.598, 24.754], [-18.033, 12.592, 19.776], [-20.06, 13.774, 23.479], [-20.058, 13.773, 21.055], [-20.061, 16.121, 24.747], [-20.053, 16.112, 19.774], [-22.088, 17.297, 23.47], [-22.08, 17.301, 21.045], [-22.093, 19.641, 24.745], [-22.08, 19.637, 19.759], [-24.116, 20.819, 23.464], [-24.105, 20.824, 21.038], [-24.125, 23.159, 24.745], [-24.116, 23.167, 19.76], [-13.971, 10.25, 23.491], [-13.978, 10.237, 21.07], [-13.964, 12.604, 24.748], [-13.961, 12.588, 19.814], [-16.003, 13.773, 23.483], [-16.011, 13.761, 21.06], [-16.001, 16.12, 24.754], [-15.988, 16.11, 19.798], [-18.03, 17.295, 23.478], [-18.033, 17.285, 21.054], [-18.037, 19.637, 24.759], [-18.024, 19.629, 19.78], [-20.061, 20.813, 23.476], [-20.062, 20.805, 21.049], [-20.067, 23.155, 24.758], [-20.062, 23.15, 19.775], [-9.902, 10.264, 23.481], [-9.9, 10.264, 21.056], [-9.898, 12.609, 24.752], [-9.899, 12.608, 19.777], [-11.931, 13.783, 23.484], [-11.923, 13.783, 21.06], [-11.931, 16.124, 24.763], [-11.938, 16.125, 19.777], [-13.965, 17.295, 23.494], [-13.958, 17.289, 21.071], [-13.964, 19.642, 24.762], [-13.972, 19.636, 19.801], [-16.003, 20.809, 23.497], [-16.004, 20.799, 21.076], [-15.994, 23.163, 24.754], [-15.999, 23.147, 19.814], [-5.83, 10.262, 23.469], [-5.823, 10.267, 21.043], [-5.837, 12.603, 24.749], [-5.834, 12.614, 19.769], [-7.866, 13.777, 23.476], [-7.869, 13.777, 21.05], [-7.865, 16.125, 24.742], [-7.873, 16.131, 19.79], [-9.905, 17.295, 23.482], [-9.914, 17.292, 21.059], [-9.894, 19.648, 24.737], [-9.904, 19.646, 19.806], [-11.938, 20.819, 23.484], [-11.944, 20.818, 21.063], [-11.928, 23.17, 24.743], [-11.927, 23.165, 19.795], [-7.851, 11.633, 16.146], [-5.276, 7.796, 16.148], [-2.688, 3.954, 16.144], [-0.093, 0.116, 16.146], [-14.144, 12.942, 16.132], [-11.555, 9.104, 16.131], [-8.956, 5.255, 16.137], [-6.364, 1.398, 16.144], [-17.826, 10.368, 16.146], [-15.25, 6.54, 16.145], [-12.67, 2.704, 16.139], [-9.736, 2.401, 16.151], [-11.21, 12.624, 16.147], [-8.618, 8.777, 16.14], [-6.021, 4.934, 16.141], [-16.001, 3.684, 16.149], [-17.47, 13.921, 16.149], [-14.885, 10.079, 16.149], [-12.311, 6.243, 16.152], [-3.429, 1.095, 16.145], [-4.914, 11.34, 16.149], [-2.333, 7.514, 16.152], [-4.732, 11.047, 13.305], [-2.146, 7.208, 13.305], [-15.815, 3.368, 13.305], [-17.293, 13.606, 13.305], [-11.012, 12.327, 13.305], [-8.426, 8.487, 13.305], [-5.84, 4.648, 13.305], [-3.254, 0.809, 13.305], [-14.706, 9.767, 13.305], [-12.12, 5.928, 13.305], [-9.534, 2.088, 13.305], [-6.575, 1.716, 13.295], [-8.052, 11.955, 13.295], [-5.466, 8.115, 13.295], [-2.88, 4.276, 13.295], [-12.855, 2.996, 13.295], [-14.333, 13.234, 13.295], [-11.747, 9.395, 13.295], [-9.161, 5.556, 13.295], [-0.294, 0.437, 13.295], [-18.027, 10.675, 13.295], [-15.441, 6.836, 13.295], [-17.96, 10.576, 9.837], [-15.374, 6.736, 9.837], [-12.788, 2.897, 9.837], [-14.266, 13.135, 9.837], [-7.986, 11.855, 9.837], [-5.399, 8.016, 9.837], [-2.813, 4.177, 9.837], [-0.227, 0.337, 9.837], [-11.68, 9.296, 9.837], [-9.094, 5.456, 9.837], [-6.508, 1.617, 9.837], [-3.548, 1.245, 9.838], [-5.026, 11.483, 9.838], [-2.44, 7.644, 9.838], [-16.109, 3.805, 9.838], [-9.828, 2.525, 9.838], [-11.306, 12.763, 9.838], [-8.72, 8.924, 9.838], [-6.134, 5.084, 9.838], [-17.587, 14.043, 9.838], [-15.001, 10.204, 9.838], [-12.414, 6.364, 9.838], [-14.934, 10.104, 7.006], [-12.348, 6.265, 7.006], [-9.762, 2.426, 7.006], [-11.239, 12.664, 7.006], [-4.959, 11.384, 7.006], [-2.373, 7.545, 7.006], [-16.042, 3.706, 7.006], [-17.52, 13.944, 7.006], [-8.653, 8.825, 7.006], [-6.067, 4.985, 7.006], [-3.481, 1.146, 7.006], [-0.521, 0.774, 7.0], [-18.254, 11.012, 7.0], [-15.668, 7.173, 7.0], [-13.082, 3.334, 7.0], [-6.802, 2.054, 7.0], [-8.28, 12.292, 7.0], [-5.694, 8.453, 7.0], [-3.107, 4.613, 7.0], [-14.56, 13.572, 7.0], [-11.974, 9.732, 7.0], [-9.388, 5.893, 7.0]]}, "structure_after_dft": {"cell_A": [[-4.064, 14.078, 0.0], [-16.255, 0.0, 0.0], [0.0, 0.0, 31.763]], "symbols": ["Ga", "Ga", "Te", "Te", "Ga", "Ga", "Te", "Te", "Ga", "Ga", "Te", "Te", "Ga", "Ga", "Te", "Te", "Ga", "Ga", "Te", "Te", "Ga", "Ga", "Te", "Te", "Ga", "Ga", "Te", "Te", "Ga", "Ga", "Te", "Te", "Ga", "Ga", "Te", "Te", "Ga", "Ga", "Te", "Te", "Ga", "Ga", "Te", "Te", "Ga", "Ga", "Te", "Te", "Ga", "Ga", "Te", "Te", "Ga", "Ga", "Te", "Te", "Ga", "Ga", "Te", "Te", "Ga", "Ga", "Te", "Te", "Sb", "Sb", "Sb", "Sb", "Sb", "Sb", "Sb", "Sb", "Sb", "Sb", "Sb", "Sb", "Sb", "Sb", "Sb", "Sb", "Sb", "Sb", "Sb", "Sb", "Sb", "Sb", "Sb", "Sb", "Sb", "Sb", "Sb", "Sb", "Sb", "Sb", "Sb", "Sb", "Sb", "Sb", "Sb", "Sb", "Sb", "Sb", "Sb", "Sb", "Sb", "Sb", "Sb", "Sb", "Sb", "Sb", "Sb", "Sb", "Sb", "Sb", "Sb", "Sb", "Sb", "Sb", "Sb", "Sb", "Sb", "Sb", "Sb", "Sb", "Sb", "Sb", "Sb", "Sb", "Sb", "Sb", "Sb", "Sb", "Sb", "Sb", "Sb", "Sb", "Sb", "Sb", "Sb", "Sb", "Sb", "Sb", "Sb", "Sb", "Sb", "Sb", "Sb", "Sb", "Sb", "Sb", "Sb", "Sb"], "positions_A": [[-18.027, 10.243, 23.451], [-18.03, 10.242, 21.017], [-18.058, 12.58, 24.732], [-18.019, 12.592, 19.753], [-20.063, 13.762, 23.433], [-20.063, 13.769, 21.001], [-20.083, 16.104, 24.701], [-20.043, 16.119, 19.738], [-22.095, 17.285, 23.414], [-22.09, 17.298, 20.982], [-22.11, 19.624, 24.685], [-22.073, 19.647, 19.718], [-24.124, 20.808, 23.407], [-24.115, 20.822, 20.974], [-24.136, 23.144, 24.684], [-24.116, 23.171, 19.709], [-13.986, 10.231, 23.538], [-13.996, 10.218, 21.117], [-13.963, 12.599, 24.757], [-13.964, 12.56, 19.864], [-16.01, 13.754, 23.508], [-16.015, 13.745, 21.082], [-16.011, 16.107, 24.76], [-15.98, 16.087, 19.828], [-18.032, 17.281, 23.483], [-18.032, 17.276, 21.052], [-18.06, 19.616, 24.771], [-18.012, 19.618, 19.79], [-20.057, 20.803, 23.467], [-20.059, 20.799, 21.033], [-20.096, 23.133, 24.762], [-20.05, 23.145, 19.766], [-9.905, 10.256, 23.475], [-9.904, 10.26, 21.046], [-9.891, 12.601, 24.732], [-9.922, 12.595, 19.751], [-11.931, 13.776, 23.491], [-11.921, 13.777, 21.061], [-11.923, 16.118, 24.756], [-11.971, 16.115, 19.771], [-13.971, 17.287, 23.519], [-13.964, 17.28, 21.094], [-13.954, 19.637, 24.77], [-14.013, 19.624, 19.82], [-16.015, 20.794, 23.545], [-16.019, 20.78, 21.124], [-15.988, 23.16, 24.768], [-16.025, 23.126, 19.867], [-5.837, 10.248, 23.419], [-5.831, 10.257, 20.986], [-5.842, 12.589, 24.686], [-5.844, 12.608, 19.724], [-7.876, 13.764, 23.434], [-7.878, 13.767, 21.003], [-7.867, 16.114, 24.683], [-7.888, 16.119, 19.745], [-9.915, 17.282, 23.447], [-9.924, 17.283, 21.016], [-9.893, 19.638, 24.683], [-9.922, 19.635, 19.759], [-11.948, 20.806, 23.458], [-11.956, 20.808, 21.028], [-11.922, 23.158, 24.704], [-11.952, 23.154, 19.758], [-7.857, 11.626, 16.266], [-5.282, 7.786, 16.263], [-2.697, 3.948, 16.258], [-0.105, 0.114, 16.259], [-14.151, 12.947, 16.224], [-11.547, 9.097, 16.223], [-8.946, 5.241, 16.238], [-6.364, 1.39, 16.256], [-17.836, 10.364, 16.262], [-15.256, 6.54, 16.255], [-12.678, 2.708, 16.239], [-9.744, 2.421, 16.084], [-11.219, 12.651, 16.075], [-8.621, 8.802, 16.065], [-6.026, 4.956, 16.064], [-16.02, 3.711, 16.081], [-17.497, 13.951, 16.078], [-14.909, 10.11, 16.08], [-12.325, 6.267, 16.085], [-3.443, 1.119, 16.071], [-4.93, 11.367, 16.08], [-2.351, 7.541, 16.084], [-4.732, 11.047, 13.232], [-2.146, 7.208, 13.232], [-15.815, 3.368, 13.232], [-17.293, 13.606, 13.232], [-11.012, 12.327, 13.232], [-8.426, 8.487, 13.232], [-5.84, 4.648, 13.232], [-3.254, 0.809, 13.232], [-14.706, 9.767, 13.232], [-12.12, 5.928, 13.232], [-9.534, 2.088, 13.232], [-6.575, 1.716, 13.385], [-8.052, 11.955, 13.385], [-5.466, 8.115, 13.385], [-2.88, 4.276, 13.385], [-12.855, 2.996, 13.385], [-14.333, 13.234, 13.385], [-11.747, 9.395, 13.385], [-9.161, 5.556, 13.385], [-0.294, 0.437, 13.385], [-18.027, 10.675, 13.385], [-15.441, 6.836, 13.385], [-17.96, 10.576, 9.958], [-15.374, 6.736, 9.958], [-12.788, 2.897, 9.958], [-14.266, 13.135, 9.958], [-7.986, 11.855, 9.958], [-5.399, 8.016, 9.958], [-2.813, 4.177, 9.958], [-0.227, 0.337, 9.958], [-11.68, 9.296, 9.958], [-9.094, 5.456, 9.958], [-6.508, 1.617, 9.958], [-3.548, 1.245, 9.764], [-5.026, 11.483, 9.764], [-2.44, 7.644, 9.764], [-16.109, 3.805, 9.764], [-9.828, 2.525, 9.764], [-11.306, 12.763, 9.764], [-8.72, 8.924, 9.764], [-6.134, 5.084, 9.764], [-17.587, 14.043, 9.764], [-15.001, 10.204, 9.764], [-12.414, 6.364, 9.764], [-14.934, 10.104, 6.912], [-12.348, 6.265, 6.912], [-9.762, 2.426, 6.912], [-11.239, 12.664, 6.912], [-4.959, 11.384, 6.912], [-2.373, 7.545, 6.912], [-16.042, 3.706, 6.912], [-17.52, 13.944, 6.912], [-8.653, 8.825, 6.912], [-6.067, 4.985, 6.912], [-3.481, 1.146, 6.912], [-0.521, 0.774, 7.115], [-18.254, 11.012, 7.115], [-15.668, 7.173, 7.115], [-13.082, 3.334, 7.115], [-6.802, 2.054, 7.115], [-8.28, 12.292, 7.115], [-5.694, 8.453, 7.115], [-3.107, 4.613, 7.115], [-14.56, 13.572, 7.115], [-11.974, 9.732, 7.115], [-9.388, 5.893, 7.115]]}}, {"contact_thickness": "10 planes", "contact_strains": [0.0409, 0.0192], "area_A2": 228.84, "weight": 0.5, "values": {"electron_barrier_eV": 0.773, "hole_barrier_eV": 1.35, "work_function_of_slab_underside_eV": 4.376, "vacuum_level_change_on_adding_sheet_eV": -0.097, "rigid_work_of_separation_J_per_m2": 0.274, "spacing_between_outer_planes_A": 3.659}, "largest_force_eV_per_A": 0.003, "structure_from_learned_potential": {"cell_A": [[-4.064, 14.078, 0.0], [-16.255, 0.0, 0.0], [0.0, 0.0, 34.683]], "symbols": ["Ga", "Ga", "Te", "Te", "Ga", "Ga", "Te", "Te", "Ga", "Ga", "Te", "Te", "Ga", "Ga", "Te", "Te", "Ga", "Ga", "Te", "Te", "Ga", "Ga", "Te", "Te", "Ga", "Ga", "Te", "Te", "Ga", "Ga", "Te", "Te", "Ga", "Ga", "Te", "Te", "Ga", "Ga", "Te", "Te", "Ga", "Ga", "Te", "Te", "Ga", "Ga", "Te", "Te", "Ga", "Ga", "Te", "Te", "Ga", "Ga", "Te", "Te", "Ga", "Ga", "Te", "Te", "Ga", "Ga", "Te", "Te", "Sb", "Sb", "Sb", "Sb", "Sb", "Sb", "Sb", "Sb", "Sb", "Sb", "Sb", "Sb", "Sb", "Sb", "Sb", "Sb", "Sb", "Sb", "Sb", "Sb", "Sb", "Sb", "Sb", "Sb", "Sb", "Sb", "Sb", "Sb", "Sb", "Sb", "Sb", "Sb", "Sb", "Sb", "Sb", "Sb", "Sb", "Sb", "Sb", "Sb", "Sb", "Sb", "Sb", "Sb", "Sb", "Sb", "Sb", "Sb", "Sb", "Sb", "Sb", "Sb", "Sb", "Sb", "Sb", "Sb", "Sb", "Sb", "Sb", "Sb", "Sb", "Sb", "Sb", "Sb", "Sb", "Sb", "Sb", "Sb", "Sb", "Sb", "Sb", "Sb", "Sb", "Sb", "Sb", "Sb", "Sb", "Sb", "Sb", "Sb", "Sb", "Sb", "Sb", "Sb", "Sb", "Sb", "Sb", "Sb", "Sb", "Sb", "Sb", "Sb", "Sb", "Sb", "Sb", "Sb", "Sb", "Sb", "Sb", "Sb", "Sb", "Sb", "Sb", "Sb", "Sb", "Sb", "Sb", "Sb", "Sb", "Sb"], "positions_A": [[-21.312, 9.689, 26.4], [-21.317, 9.683, 23.975], [-21.305, 12.039, 27.663], [-21.307, 12.037, 22.72], [-23.346, 13.208, 26.403], [-23.353, 13.204, 23.979], [-23.337, 15.561, 27.662], [-23.338, 15.554, 22.717], [-25.376, 16.733, 26.4], [-25.378, 16.731, 23.976], [-25.372, 19.081, 27.667], [-25.368, 19.076, 22.699], [-27.404, 20.257, 26.397], [-27.398, 20.258, 23.97], [-27.406, 22.598, 27.678], [-27.407, 22.599, 22.683], [-17.243, 9.692, 26.399], [-17.237, 9.697, 23.972], [-17.247, 12.037, 27.673], [-17.237, 12.034, 22.681], [-19.271, 13.214, 26.392], [-19.26, 13.222, 23.963], [-19.278, 15.557, 27.67], [-19.27, 15.562, 22.678], [-21.303, 16.735, 26.391], [-21.294, 16.742, 23.962], [-21.31, 19.076, 27.672], [-21.306, 19.088, 22.686], [-23.338, 20.252, 26.398], [-23.336, 20.253, 23.971], [-23.34, 22.597, 27.67], [-23.338, 22.603, 22.702], [-13.189, 9.69, 26.401], [-13.198, 9.685, 23.975], [-13.186, 12.036, 27.674], [-13.179, 12.032, 22.705], [-15.217, 13.211, 26.401], [-15.22, 13.206, 23.973], [-15.219, 15.555, 27.679], [-15.214, 15.547, 22.691], [-17.247, 16.73, 26.398], [-17.246, 16.726, 23.97], [-17.25, 19.073, 27.679], [-17.25, 19.069, 22.687], [-19.278, 20.249, 26.4], [-19.275, 20.249, 23.972], [-19.28, 22.594, 27.677], [-19.278, 22.59, 22.686], [-9.116, 9.697, 26.404], [-9.107, 9.695, 23.978], [-9.119, 12.039, 27.683], [-9.122, 12.038, 22.691], [-11.152, 13.21, 26.409], [-11.15, 13.202, 23.984], [-11.15, 15.558, 27.676], [-11.155, 15.551, 22.71], [-13.188, 16.725, 26.408], [-13.196, 16.716, 23.983], [-13.18, 19.078, 27.668], [-13.184, 19.071, 22.722], [-15.222, 20.244, 26.406], [-15.233, 20.237, 23.981], [-15.215, 22.597, 27.666], [-15.212, 22.592, 22.722], [-7.84, 11.64, 19.139], [-5.254, 7.794, 19.148], [-2.676, 3.958, 19.147], [-0.096, 0.119, 19.145], [-14.143, 12.933, 19.139], [-11.552, 9.09, 19.132], [-8.96, 5.25, 19.126], [-6.37, 1.412, 19.13], [-17.824, 10.351, 19.145], [-15.236, 6.518, 19.145], [-12.658, 2.687, 19.145], [-9.733, 2.417, 19.115], [-11.219, 12.664, 19.118], [-8.63, 8.819, 19.116], [-6.04, 4.971, 19.111], [-16.009, 3.696, 19.118], [-17.493, 13.942, 19.121], [-14.906, 10.106, 19.118], [-12.316, 6.259, 19.114], [-3.452, 1.129, 19.102], [-4.926, 11.365, 19.105], [-2.337, 7.525, 19.112], [-4.732, 11.047, 16.197], [-2.146, 7.208, 16.197], [-15.815, 3.368, 16.197], [-17.293, 13.606, 16.197], [-11.012, 12.327, 16.197], [-8.426, 8.487, 16.197], [-5.84, 4.648, 16.197], [-3.254, 0.809, 16.197], [-14.706, 9.767, 16.197], [-12.12, 5.928, 16.197], [-9.534, 2.088, 16.197], [-6.575, 1.716, 16.2], [-8.052, 11.955, 16.2], [-5.466, 8.115, 16.2], [-2.88, 4.276, 16.2], [-12.855, 2.996, 16.2], [-14.333, 13.234, 16.2], [-11.747, 9.395, 16.2], [-9.161, 5.556, 16.2], [-0.294, 0.437, 16.2], [-18.027, 10.675, 16.2], [-15.441, 6.836, 16.2], [-17.96, 10.576, 13.101], [-15.374, 6.736, 13.101], [-12.788, 2.897, 13.101], [-14.266, 13.135, 13.101], [-7.986, 11.855, 13.101], [-5.399, 8.016, 13.101], [-2.813, 4.177, 13.101], [-0.227, 0.337, 13.101], [-11.68, 9.296, 13.101], [-9.094, 5.456, 13.101], [-6.508, 1.617, 13.101], [-3.548, 1.245, 13.063], [-5.026, 11.483, 13.063], [-2.44, 7.644, 13.063], [-16.109, 3.805, 13.063], [-9.828, 2.525, 13.063], [-11.306, 12.763, 13.063], [-8.72, 8.924, 13.063], [-6.134, 5.084, 13.063], [-17.587, 14.043, 13.063], [-15.001, 10.204, 13.063], [-12.414, 6.364, 13.063], [-14.934, 10.104, 9.918], [-12.348, 6.265, 9.918], [-9.762, 2.426, 9.918], [-11.239, 12.664, 9.918], [-4.959, 11.384, 9.918], [-2.373, 7.545, 9.918], [-16.042, 3.706, 9.918], [-17.52, 13.944, 9.918], [-8.653, 8.825, 9.918], [-6.067, 4.985, 9.918], [-3.481, 1.146, 9.918], [-0.521, 0.774, 9.915], [-18.254, 11.012, 9.915], [-15.668, 7.173, 9.915], [-13.082, 3.334, 9.915], [-6.802, 2.054, 9.915], [-8.28, 12.292, 9.915], [-5.694, 8.453, 9.915], [-3.107, 4.613, 9.915], [-14.56, 13.572, 9.915], [-11.974, 9.732, 9.915], [-9.388, 5.893, 9.915], [-11.907, 9.633, 7.017], [-9.321, 5.794, 7.017], [-6.735, 1.955, 7.017], [-8.213, 12.193, 7.017], [-18.188, 10.913, 7.017], [-15.602, 7.074, 7.017], [-13.016, 3.234, 7.017], [-14.493, 13.473, 7.017], [-5.627, 8.354, 7.017], [-3.041, 4.514, 7.017], [-0.454, 0.675, 7.017], [-13.75, 0.303, 7.0], [-15.228, 10.541, 7.0], [-12.642, 6.702, 7.0], [-10.056, 2.862, 7.0], [-3.775, 1.583, 7.0], [-5.253, 11.821, 7.0], [-2.667, 7.982, 7.0], [-16.336, 4.142, 7.0], [-11.534, 13.101, 7.0], [-8.947, 9.261, 7.0], [-6.361, 5.422, 7.0]]}, "structure_after_dft": {"cell_A": [[-4.064, 14.078, 0.0], [-16.255, 0.0, 0.0], [0.0, 0.0, 34.683]], "symbols": ["Ga", "Ga", "Te", "Te", "Ga", "Ga", "Te", "Te", "Ga", "Ga", "Te", "Te", "Ga", "Ga", "Te", "Te", "Ga", "Ga", "Te", "Te", "Ga", "Ga", "Te", "Te", "Ga", "Ga", "Te", "Te", "Ga", "Ga", "Te", "Te", "Ga", "Ga", "Te", "Te", "Ga", "Ga", "Te", "Te", "Ga", "Ga", "Te", "Te", "Ga", "Ga", "Te", "Te", "Ga", "Ga", "Te", "Te", "Ga", "Ga", "Te", "Te", "Ga", "Ga", "Te", "Te", "Ga", "Ga", "Te", "Te", "Sb", "Sb", "Sb", "Sb", "Sb", "Sb", "Sb", "Sb", "Sb", "Sb", "Sb", "Sb", "Sb", "Sb", "Sb", "Sb", "Sb", "Sb", "Sb", "Sb", "Sb", "Sb", "Sb", "Sb", "Sb", "Sb", "Sb", "Sb", "Sb", "Sb", "Sb", "Sb", "Sb", "Sb", "Sb", "Sb", "Sb", "Sb", "Sb", "Sb", "Sb", "Sb", "Sb", "Sb", "Sb", "Sb", "Sb", "Sb", "Sb", "Sb", "Sb", "Sb", "Sb", "Sb", "Sb", "Sb", "Sb", "Sb", "Sb", "Sb", "Sb", "Sb", "Sb", "Sb", "Sb", "Sb", "Sb", "Sb", "Sb", "Sb", "Sb", "Sb", "Sb", "Sb", "Sb", "Sb", "Sb", "Sb", "Sb", "Sb", "Sb", "Sb", "Sb", "Sb", "Sb", "Sb", "Sb", "Sb", "Sb", "Sb", "Sb", "Sb", "Sb", "Sb", "Sb", "Sb", "Sb", "Sb", "Sb", "Sb", "Sb", "Sb", "Sb", "Sb", "Sb", "Sb", "Sb", "Sb", "Sb", "Sb"], "positions_A": [[-21.318, 9.688, 26.468], [-21.321, 9.688, 24.041], [-21.308, 12.042, 27.712], [-21.322, 12.043, 22.793], [-23.356, 13.208, 26.473], [-23.362, 13.206, 24.047], [-23.338, 15.562, 27.715], [-23.347, 15.559, 22.795], [-25.383, 16.732, 26.475], [-25.383, 16.733, 24.049], [-25.372, 19.08, 27.728], [-25.372, 19.076, 22.777], [-27.407, 20.254, 26.473], [-27.398, 20.256, 24.045], [-27.407, 22.596, 27.741], [-27.411, 22.595, 22.762], [-17.245, 9.688, 26.453], [-17.242, 9.696, 24.024], [-17.255, 12.03, 27.72], [-17.239, 12.037, 22.749], [-19.274, 13.212, 26.447], [-19.266, 13.223, 24.017], [-19.284, 15.551, 27.719], [-19.273, 15.566, 22.742], [-21.305, 16.734, 26.45], [-21.296, 16.743, 24.021], [-21.313, 19.073, 27.721], [-21.312, 19.089, 22.751], [-23.341, 20.251, 26.46], [-23.337, 20.255, 24.033], [-23.343, 22.597, 27.718], [-23.351, 22.606, 22.773], [-13.19, 9.68, 26.479], [-13.196, 9.675, 24.053], [-13.192, 12.025, 27.743], [-13.178, 12.02, 22.794], [-15.216, 13.201, 26.472], [-15.219, 13.199, 24.043], [-15.229, 15.542, 27.747], [-15.213, 15.541, 22.776], [-17.246, 16.721, 26.466], [-17.248, 16.721, 24.036], [-17.26, 19.062, 27.74], [-17.248, 19.063, 22.766], [-19.278, 20.242, 26.461], [-19.279, 20.245, 24.031], [-19.289, 22.585, 27.729], [-19.276, 22.587, 22.759], [-9.118, 9.693, 26.48], [-9.108, 9.69, 24.051], [-9.12, 12.034, 27.751], [-9.136, 12.035, 22.777], [-11.157, 13.204, 26.496], [-11.154, 13.194, 24.07], [-11.15, 15.554, 27.75], [-11.168, 15.545, 22.81], [-13.194, 16.717, 26.501], [-13.201, 16.705, 24.077], [-13.18, 19.075, 27.739], [-13.188, 19.056, 22.826], [-15.226, 20.235, 26.49], [-15.235, 20.226, 24.066], [-15.216, 22.59, 27.734], [-15.212, 22.575, 22.816], [-7.828, 11.616, 19.121], [-5.248, 7.77, 19.133], [-2.672, 3.929, 19.134], [-0.089, 0.089, 19.129], [-14.134, 12.925, 19.116], [-11.55, 9.088, 19.101], [-8.957, 5.241, 19.094], [-6.357, 1.39, 19.103], [-17.821, 10.33, 19.128], [-15.234, 6.499, 19.131], [-12.651, 2.674, 19.129], [-9.746, 2.43, 19.082], [-11.228, 12.664, 19.085], [-8.645, 8.818, 19.081], [-6.055, 4.969, 19.07], [-16.021, 3.69, 19.084], [-17.503, 13.944, 19.088], [-14.918, 10.113, 19.084], [-12.331, 6.273, 19.081], [-3.458, 1.119, 19.061], [-4.928, 11.352, 19.063], [-2.344, 7.517, 19.074], [-4.732, 11.047, 16.177], [-2.146, 7.208, 16.177], [-15.815, 3.368, 16.177], [-17.293, 13.606, 16.177], [-11.012, 12.327, 16.177], [-8.426, 8.487, 16.177], [-5.84, 4.648, 16.177], [-3.254, 0.809, 16.177], [-14.706, 9.767, 16.177], [-12.12, 5.928, 16.177], [-9.534, 2.088, 16.177], [-6.575, 1.716, 16.189], [-8.052, 11.955, 16.189], [-5.466, 8.115, 16.189], [-2.88, 4.276, 16.189], [-12.855, 2.996, 16.189], [-14.333, 13.234, 16.189], [-11.747, 9.395, 16.189], [-9.161, 5.556, 16.189], [-0.294, 0.437, 16.189], [-18.027, 10.675, 16.189], [-15.441, 6.836, 16.189], [-17.96, 10.576, 13.052], [-15.374, 6.736, 13.052], [-12.788, 2.897, 13.052], [-14.266, 13.135, 13.052], [-7.986, 11.855, 13.052], [-5.399, 8.016, 13.052], [-2.813, 4.177, 13.052], [-0.227, 0.337, 13.052], [-11.68, 9.296, 13.052], [-9.094, 5.456, 13.052], [-6.508, 1.617, 13.052], [-3.548, 1.245, 12.991], [-5.026, 11.483, 12.991], [-2.44, 7.644, 12.991], [-16.109, 3.805, 12.991], [-9.828, 2.525, 12.991], [-11.306, 12.763, 12.991], [-8.72, 8.924, 12.991], [-6.134, 5.084, 12.991], [-17.587, 14.043, 12.991], [-15.001, 10.204, 12.991], [-12.414, 6.364, 12.991], [-14.934, 10.104, 9.862], [-12.348, 6.265, 9.862], [-9.762, 2.426, 9.862], [-11.239, 12.664, 9.862], [-4.959, 11.384, 9.862], [-2.373, 7.545, 9.862], [-16.042, 3.706, 9.862], [-17.52, 13.944, 9.862], [-8.653, 8.825, 9.862], [-6.067, 4.985, 9.862], [-3.481, 1.146, 9.862], [-0.521, 0.774, 9.867], [-18.254, 11.012, 9.867], [-15.668, 7.173, 9.867], [-13.082, 3.334, 9.867], [-6.802, 2.054, 9.867], [-8.28, 12.292, 9.867], [-5.694, 8.453, 9.867], [-3.107, 4.613, 9.867], [-14.56, 13.572, 9.867], [-11.974, 9.732, 9.867], [-9.388, 5.893, 9.867], [-11.907, 9.633, 6.968], [-9.321, 5.794, 6.968], [-6.735, 1.955, 6.968], [-8.213, 12.193, 6.968], [-18.188, 10.913, 6.968], [-15.602, 7.074, 6.968], [-13.016, 3.234, 6.968], [-14.493, 13.473, 6.968], [-5.627, 8.354, 6.968], [-3.041, 4.514, 6.968], [-0.454, 0.675, 6.968], [-13.75, 0.303, 6.933], [-15.228, 10.541, 6.933], [-12.642, 6.702, 6.933], [-10.056, 2.862, 6.933], [-3.775, 1.583, 6.933], [-5.253, 11.821, 6.933], [-2.667, 7.982, 6.933], [-16.336, 4.142, 6.933], [-11.534, 13.101, 6.933], [-8.947, 9.261, 6.933], [-6.361, 5.422, 6.933]]}}], "run_times": ["starting structure from the learned potential PET-MAD, 2 runs (152 to 174 atoms): 43 to 45 s each on 16 vCPUs (AMD EPYC).", "r²SCAN+rVV10 relaxation in our DFT code, 2 runs (152 to 174 atoms): 3,255 to 3,481 s each on 60 vCPUs (AMD EPYC, Intel Xeon).", "r²SCAN+rVV10 single point in our DFT code, 2 runs (152 to 174 atoms): 374 to 436 s each on 60 vCPUs (AMD EPYC, Intel Xeon).", "r²SCAN+rVV10 single points on the whole and its two parts in our DFT code, 2 runs (152 to 174 atoms): 656 to 1,108 s each on 60 vCPUs (AMD EPYC, Intel Xeon)."]}